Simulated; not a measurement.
{"material": "amorphous Ge₅₀Se₃₀Te₂₀", "nominal_atomic_percent": {"Ge": 50.0, "Se": 30.0, "Te": 20.0}, "how_its_cells_were_made": "A learned potential (a NEP) cooled 6 melts of about 100 atoms (starting temperature 1200 K) at 0.7 K/ps, under 0.3 GPa, and another, PET-MAD, annealed them. VASP, in r²SCAN+rVV10 without spin, then relaxed each glass's atoms and volume at 0 K. The melts were cooled under a load, which was chosen to bring six trial glasses near their measured densities. So fast a quench leaves more disorder than a real glass has, and the composition may really crystallise or unmix.", "cell": "Number 1 of 6. One cell's values scatter about the glass's.", "atoms_in_the_cell": {"Ge": 50, "Se": 30, "Te": 20}, "structure": {"method": "A learned potential's quench, last relaxed in r²SCAN+rVV10 by our DFT code.", "cubic_cell_side_angstrom": 14.065, "positions_angstrom": {"Ge": [[3.17, 9.04, 13.68], [12.6, 5.84, 7.53], [4.65, 9.18, 8.0], [4.49, 4.75, 4.08], [12.52, 2.54, 1.4], [12.28, 2.27, 8.88], [4.98, 7.12, 4.77], [9.79, 9.42, 10.37], [0.64, 8.09, 2.59], [0.12, 3.03, 12.33], [11.37, 9.86, 2.63], [6.86, 0.29, 7.75], [7.91, 5.51, 3.77], [9.5, 0.13, 4.02], [2.62, 8.9, 9.45], [6.42, 13.13, 11.56], [13.99, 11.03, 9.63], [6.15, 10.42, 6.34], [6.24, 11.98, 0.94], [10.87, 7.88, 6.39], [2.56, 2.35, 12.1], [3.7, 10.89, 3.44], [13.44, 12.59, 7.4], [2.86, 13.7, 10.04], [9.63, 5.18, 0.67], [0.53, 11.87, 4.16], [8.86, 0.36, 9.35], [8.43, 8.92, 2.8], [1.73, 3.27, 8.04], [7.05, 8.55, 4.95], [2.84, 4.93, 0.76], [8.39, 7.68, 6.87], [10.62, 1.58, 12.55], [7.88, 12.1, 7.02], [2.1, 12.45, 2.26], [0.44, 1.49, 5.36], [12.98, 8.43, 12.46], [5.74, 7.88, 11.93], [8.01, 8.06, 9.28], [9.83, 11.18, 8.4], [13.34, 3.75, 5.04], [8.21, 1.7, 13.64], [6.06, 4.55, 8.06], [1.39, 7.54, 12.71], [9.23, 6.93, 12.54], [3.2, 13.46, 6.63], [6.04, 1.73, 4.66], [12.37, 4.58, 2.87], [7.95, 0.41, 1.82], [14.03, 13.76, 13.94]], "Se": [[7.77, 4.01, 13.62], [6.15, 9.5, 9.9], [4.67, 3.42, 6.13], [5.18, 12.84, 9.57], [11.54, 10.19, 7.01], [7.38, 6.21, 10.74], [4.13, 3.39, 13.62], [2.37, 4.23, 3.06], [10.92, 13.31, 8.65], [0.35, 5.73, 5.86], [1.53, 11.55, 6.39], [0.72, 5.5, 13.87], [2.86, 14.06, 12.52], [5.5, 0.0, 1.68], [6.4, 1.37, 12.07], [7.69, 6.88, 1.62], [5.42, 11.43, 12.87], [10.56, 7.8, 3.88], [8.85, 11.97, 4.83], [8.72, 12.78, 11.14], [5.47, 10.02, 2.06], [11.57, 3.58, 6.68], [4.95, 12.14, 5.13], [13.46, 9.69, 4.2], [0.66, 0.89, 7.71], [8.74, 9.35, 12.54], [11.52, 3.66, 13.49], [6.27, 3.65, 2.88], [0.72, 1.95, 0.79], [8.56, 12.25, 0.98]], "Te": [[13.94, 4.3, 9.78], [2.81, 8.65, 4.61], [12.06, 7.83, 0.83], [9.74, 2.77, 10.13], [2.23, 10.89, 11.05], [1.13, 10.2, 0.95], [11.46, 0.17, 1.06], [2.72, 0.74, 4.32], [3.71, 2.49, 9.7], [3.26, 6.7, 10.8], [0.24, 8.56, 8.54], [12.71, 13.7, 4.69], [4.36, 6.6, 7.33], [8.44, 5.1, 6.92], [12.42, 10.9, 11.81], [9.84, 3.66, 3.09], [12.98, 0.52, 11.5], [4.27, 7.01, 1.05], [11.33, 7.19, 10.68], [8.47, 1.7, 5.97]]}}, "density": {"method": "The volume that VASP's r²SCAN+rVV10 gave after the learned potential's quench.", "known_error": "It was about 4% under the measured density in 32 chalcogenide glasses and films.", "g_per_cm3": 5.1}, "thermal_conductivity": {"method": "Calculated by the harmonic theory of Allen and Feldman, in r²SCAN+rVV10 without spin, by our plane-wave PAW DFT code. That relaxed the cell's atoms again at its volume, to 0.003 eV/Å, and found its force constants by perturbation theory, at 300 eV and Γ. They were interpolated to 4×4×4 wavevectors. The long-ranged forces of the Born charges are left out in this cell, where the filled and empty levels at that k-point, which may be a defect's, lie within 0.5 eV, and the levels there are smeared by 0.05 eV. A mode's diffusivity sums its couplings to the others by the heat flux, and we gave that sum's delta function a Gaussian's standard deviation of 0.38 meV, which is four spacings of the lower half of the modes. The modes have Bose–Einstein statistics, and the structure is frozen at every temperature. Anharmonicity, the long free paths of sound waves, any electrons' heat and a film's interfaces are left out.", "known_error": "It usually reads low, and it failed its check on changes. For about 35 chalcogenide glasses and films at room temperature, it gave a median of about 0.75 of the measured value, and 0.6 to 1.15 for eight in ten. Most bulk selenides read about 0.7, as did Ge₂Sb₂Te₅, the best-measured film, while one laboratory's films and two Te-rich glasses mostly read high. It followed the changes among bulk Ge–Ga–Se glasses, but among like tellurides it did worse than assuming none. Other temperatures are unchecked, and many such glasses soften or crystallise below 600 K.", "at_300_k_w_per_m_k": 0.179, "along_x_y_and_z_at_300_k_w_per_m_k": [0.19, 0.156, 0.191], "by_temperature_w_per_m_k": {"100 K": 0.162, "150 K": 0.172, "200 K": 0.176, "250 K": 0.178, "300 K": 0.179, "400 K": 0.18, "500 K": 0.181, "600 K": 0.181}}, "run_times": ["r²SCAN+rVV10 relaxation, perturbation theory and Allen–Feldman sums in our DFT code (100 atoms): 927 s on 16 vCPUs (AMD EPYC)."]}